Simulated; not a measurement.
{"material": "amorphous B₀.₇Nb₀.₃O₁.₈ on 4H-SiC", "family": "amorphous insulators on GaN and silicon carbide", "design": {"channel": "4H-SiC", "host": "B", "guest": "Nb", "share": 0.3, "nitrogen": 0}, "what": "one periodic stack of amorphous B₀.₇Nb₀.₃O₁.₈ and 4H-SiC(0001), with two interfaces", "formula": "Nb12B28C120H24O84Si120", "method": "Quenched from the melt with the learned potential PET-MAD, and partly relaxed in r²SCAN with the channel's inner planes held. The barriers use this stack's line-up, HSE06 edges for the channel, and dielectric-dependent PBE0 edges for the vibrating glass. The channel is two mirrored halves, whose backs are capped with hydrogen and face each other across a gap.", "check_against_measurements": {"summary": "Barriers for holes were compared with 18 photoemission values from three groups, mostly of simple oxides on GaN. A change of insulator within one group's values was 0.63 eV off, against 1.03 eV for predicting no change, but among the metal oxides alone it was hardly better than predicting no change. Barriers for electrons failed the same check (1.6 eV off, no better than no change), and oxynitrides, the interface's own dipole and the other properties are unchecked.", "properties": {"barrier for holes": {"bar": "missed, with an error in a change of 0.63 eV, where 0.5 was allowed and predicting no change gives 1.03", "least_change_taken_as_resolved": "0.65 eV"}}, "failed": {"barrier for electrons": "an error in a change of 1.63 eV, against a bar of 0.50 and 1.60 for predicting no change"}}, "known_limit": "Against 12 measured cases on GaN and SiC, ten of this method's conduction edges were within about 0.8 eV, as often high as low. MgO's was about 3 eV too low, and that of an oxide of Al and Ti 1.5 eV too high. So a change in the barrier for electrons between insulators was no better than predicting none.", "caveats": ["By our own rule, a cell is partly crystallised if its cations' strongest Bragg peak is over half a perfect crystal's. Glassy ones have 0.15 to 0.4 of it, and some lie between.", "The hybrid's gaps of these glasses can miss those of real films by about 2 eV either way. Silica's is 9.9 eV against a measured 8.9 (Afanas'ev and Stesmans, 2000), and MgO's barriers on GaN are 2.3 eV for holes and 0.1 for electrons, against a measured 1.2 and 2.8 (Supardan and colleagues, 2019)."], "quench_ps": 14.1, "partly_crystallised": false, "strongest_bragg_peak_of_the_cations": 0.166, "barriers_ev": {"electrons": 0.945, "holes": 2.747}, "r2scan_gap_at_one_k_point_ev": 2.484, "largest_force_left_ev_angstrom": 0.136, "structure_from_learned_potential": {"lattice_angstrom": [[9.228, 5.328, 0.0], [-9.228, 5.328, 0.0], [0.0, 0.0, 47.739]], "sites_fractional": [["Si", 0.0068, 0.5067, 0.5741], ["Si", 0.163, 0.8373, 0.5722], ["Si", 0.9998, 0.9956, 0.5732], ["Si", 0.1602, 0.33, 0.5737], ["Si", 0.329, 0.6676, 0.5736], ["Si", 0.3326, 0.17, 0.5734], ["Si", 0.5041, 0.5006, 0.5763], ["Si", 0.664, 0.8351, 0.5747], ["Si", 0.4951, 0.0034, 0.5737], ["Si", 0.6672, 0.3367, 0.5752], ["Si", 0.8324, 0.6662, 0.5749], ["Si", 0.8368, 0.1703, 0.5731], ["C", 0.1672, 0.6718, 0.5598], ["C", 0.3309, 0.0028, 0.56], ["C", 0.1643, 0.166, 0.5605], ["C", 0.333, 0.499, 0.5629], ["C", 0.4975, 0.8351, 0.5616], ["C", 0.501, 0.335, 0.561], ["C", 0.6661, 0.6687, 0.5617], ["C", 0.8332, 0.0001, 0.5615], ["C", 0.6668, 0.1682, 0.562], ["C", 0.8356, 0.5008, 0.5617], ["C", 0.9954, 0.8305, 0.5595], ["C", 0.0002, 0.3377, 0.5599], ["Si", 0.1665, 0.6674, 0.5208], ["Si", 0.333, 0.0006, 0.5209], ["Si", 0.1662, 0.1665, 0.5212], ["Si", 0.3336, 0.4995, 0.5221], ["Si", 0.4994, 0.8335, 0.5216], ["Si", 0.5004, 0.334, 0.5216], ["Si", 0.6665, 0.667, 0.5219], ["Si", 0.8333, 0.9995, 0.5215], ["Si", 0.6667, 0.1674, 0.5217], ["Si", 0.8338, 0.5001, 0.5218], ["Si", 0.9986, 0.8323, 0.5207], ["Si", 1.0, 0.3344, 0.5209], ["C", 0.1667, 0.5, 0.5082], ["C", 0.3333, 0.8333, 0.5082], ["C", 0.1667, 1.0, 0.5082], ["C", 0.3333, 0.3333, 0.5082], ["C", 0.5, 0.6667, 0.5082], ["C", 0.5, 0.1667, 0.5082], ["C", 0.6667, 0.5, 0.5082], ["C", 0.8333, 0.8333, 0.5082], ["C", 0.6667, 1.0, 0.5082], ["C", 0.8333, 0.3333, 0.5082], ["C", 0.0, 0.6667, 0.5082], ["C", 0.0, 0.1667, 0.5082], ["Si", 0.1667, 0.5, 0.4686], ["Si", 0.3333, 0.8333, 0.4686], ["Si", 0.1667, 1.0, 0.4686], ["Si", 0.3333, 0.3333, 0.4686], ["Si", 0.5, 0.6667, 0.4686], ["Si", 0.5, 0.1667, 0.4686], ["Si", 0.6667, 0.5, 0.4686], ["Si", 0.8333, 0.8333, 0.4686], ["Si", 0.6667, 1.0, 0.4686], ["Si", 0.8333, 0.3333, 0.4686], ["Si", 0.0, 0.6667, 0.4686], ["Si", 0.0, 0.1667, 0.4686], ["C", 0.1667, 0.6667, 0.4553], ["C", 0.3333, 0.0, 0.4553], ["C", 0.1667, 0.1667, 0.4553], ["C", 0.3333, 0.5, 0.4553], ["C", 0.5, 0.8333, 0.4553], ["C", 0.5, 0.3333, 0.4553], ["C", 0.6667, 0.6667, 0.4553], ["C", 0.8333, 0.0, 0.4553], ["C", 0.6667, 0.1667, 0.4553], ["C", 0.8333, 0.5, 0.4553], ["C", 0.0, 0.8333, 0.4553], ["C", 0.0, 0.3333, 0.4553], ["Si", 0.1667, 0.6667, 0.4158], ["Si", 0.3333, 0.0, 0.4158], ["Si", 0.1667, 0.1667, 0.4158], ["Si", 0.3333, 0.5, 0.4158], ["Si", 0.5, 0.8333, 0.4158], ["Si", 0.5, 0.3333, 0.4158], ["Si", 0.6667, 0.6667, 0.4158], ["Si", 0.8333, 0.0, 0.4158], ["Si", 0.6667, 0.1667, 0.4158], ["Si", 0.8333, 0.5, 0.4158], ["Si", 0.0, 0.8333, 0.4158], ["Si", 0.0, 0.3333, 0.4158], ["C", 1.0, 0.5, 0.4027], ["C", 0.1667, 0.8333, 0.4027], ["C", 0.0, 0.0, 0.4027], ["C", 0.1667, 0.3333, 0.4027], ["C", 0.3333, 0.6667, 0.4027], ["C", 0.3333, 0.1667, 0.4027], ["C", 0.5, 0.5, 0.4027], ["C", 0.6667, 0.8333, 0.4027], ["C", 0.5, 1.0, 0.4027], ["C", 0.6667, 0.3333, 0.4027], ["C", 0.8333, 0.6667, 0.4027], ["C", 0.8333, 0.1667, 0.4027], ["Si", 1.0, 0.5, 0.3631], ["Si", 0.1667, 0.8333, 0.3631], ["Si", 0.0, 0.0, 0.3631], ["Si", 0.1667, 0.3333, 0.3631], ["Si", 0.3333, 0.6667, 0.3631], ["Si", 0.3333, 0.1667, 0.3631], ["Si", 0.5, 0.5, 0.3631], ["Si", 0.6667, 0.8333, 0.3631], ["Si", 0.5, 1.0, 0.3631], ["Si", 0.6667, 0.3333, 0.3631], ["Si", 0.8333, 0.6667, 0.3631], ["Si", 0.8333, 0.1667, 0.3631], ["C", 0.1667, 0.6667, 0.3499], ["C", 0.3333, 0.0, 0.3499], ["C", 0.1667, 0.1667, 0.3499], ["C", 0.3333, 0.5, 0.3499], ["C", 0.5, 0.8333, 0.3499], ["C", 0.5, 0.3333, 0.3499], ["C", 0.6667, 0.6667, 0.3499], ["C", 0.8333, 0.0, 0.3499], ["C", 0.6667, 0.1667, 0.3499], ["C", 0.8333, 0.5, 0.3499], ["C", 0.0, 0.8333, 0.3499], ["C", 0.0, 0.3333, 0.3499], ["H", 0.1667, 0.6667, 0.3274], ["H", 0.3333, 0.0, 0.3274], ["H", 0.1667, 0.1667, 0.3274], ["H", 0.3333, 0.5, 0.3274], ["H", 0.5, 0.8333, 0.3274], ["H", 0.5, 0.3333, 0.3274], ["H", 0.6667, 0.6667, 0.3274], ["H", 0.8333, 0.0, 0.3274], ["H", 0.6667, 0.1667, 0.3274], ["H", 0.8333, 0.5, 0.3274], ["H", 0.0, 0.8333, 0.3274], ["H", 0.0, 0.3333, 0.3274], ["Si", 0.0003, 0.5047, 0.003], ["Si", 0.171, 0.8408, 0.0016], ["Si", 0.9987, 0.0002, 0.0004], ["Si", 0.1633, 0.3409, 0.9975], ["Si", 0.3288, 0.6676, 0.9983], ["Si", 0.3394, 0.1739, 0.0002], ["Si", 0.4992, 0.4968, 0.9995], ["Si", 0.6758, 0.8372, 0.9981], ["Si", 0.5028, 0.0063, 0.0015], ["Si", 0.6742, 0.3351, 0.0002], ["Si", 0.8432, 0.6701, 0.0003], ["Si", 0.8332, 0.1679, 0.0019], ["C", 0.1694, 0.6726, 0.0141], ["C", 0.3364, 0.0067, 0.014], ["C", 0.1681, 0.1722, 0.0106], ["C", 0.3335, 0.5023, 0.0117], ["C", 0.5029, 0.8341, 0.0104], ["C", 0.5052, 0.3357, 0.0133], ["C", 0.6688, 0.6666, 0.0111], ["C", 0.8347, 0.0015, 0.0138], ["C", 0.6688, 0.1688, 0.0147], ["C", 0.8336, 0.5021, 0.0144], ["C", 0.0037, 0.8385, 0.0144], ["C", 0.0005, 0.3355, 0.0138], ["Si", 0.1675, 0.6679, 0.0531], ["Si", 0.3338, 0.0016, 0.0532], ["Si", 0.1668, 0.1681, 0.0519], ["Si", 0.3329, 0.5003, 0.052], ["Si", 0.5007, 0.8329, 0.0518], ["Si", 0.5011, 0.3337, 0.0528], ["Si", 0.6668, 0.6665, 0.0519], ["Si", 0.8331, 0.9997, 0.053], ["Si", 0.667, 0.1672, 0.0534], ["Si", 0.8328, 0.5003, 0.0533], ["Si", 0.0005, 0.8341, 0.0532], ["Si", 0.0005, 0.3335, 0.0531], ["C", 0.1667, 0.5, 0.0658], ["C", 0.3333, 0.8333, 0.0658], ["C", 0.1667, 1.0, 0.0658], ["C", 0.3333, 0.3333, 0.0658], ["C", 0.5, 0.6667, 0.0658], ["C", 0.5, 0.1667, 0.0658], ["C", 0.6667, 0.5, 0.0658], ["C", 0.8333, 0.8333, 0.0658], ["C", 0.6667, 1.0, 0.0658], ["C", 0.8333, 0.3333, 0.0658], ["C", 0.0, 0.6667, 0.0658], ["C", 0.0, 0.1667, 0.0658], ["Si", 0.1667, 0.5, 0.1055], ["Si", 0.3333, 0.8333, 0.1055], ["Si", 0.1667, 1.0, 0.1055], ["Si", 0.3333, 0.3333, 0.1055], ["Si", 0.5, 0.6667, 0.1055], ["Si", 0.5, 0.1667, 0.1055], ["Si", 0.6667, 0.5, 0.1055], ["Si", 0.8333, 0.8333, 0.1055], ["Si", 0.6667, 1.0, 0.1055], ["Si", 0.8333, 0.3333, 0.1055], ["Si", 0.0, 0.6667, 0.1055], ["Si", 0.0, 0.1667, 0.1055], ["C", 0.1667, 0.6667, 0.1187], ["C", 0.3333, 0.0, 0.1187], ["C", 0.1667, 0.1667, 0.1187], ["C", 0.3333, 0.5, 0.1187], ["C", 0.5, 0.8333, 0.1187], ["C", 0.5, 0.3333, 0.1187], ["C", 0.6667, 0.6667, 0.1187], ["C", 0.8333, 0.0, 0.1187], ["C", 0.6667, 0.1667, 0.1187], ["C", 0.8333, 0.5, 0.1187], ["C", 0.0, 0.8333, 0.1187], ["C", 0.0, 0.3333, 0.1187], ["Si", 0.1667, 0.6667, 0.1582], ["Si", 0.3333, 0.0, 0.1582], ["Si", 0.1667, 0.1667, 0.1582], ["Si", 0.3333, 0.5, 0.1582], ["Si", 0.5, 0.8333, 0.1582], ["Si", 0.5, 0.3333, 0.1582], ["Si", 0.6667, 0.6667, 0.1582], ["Si", 0.8333, 0.0, 0.1582], ["Si", 0.6667, 0.1667, 0.1582], ["Si", 0.8333, 0.5, 0.1582], ["Si", 0.0, 0.8333, 0.1582], ["Si", 0.0, 0.3333, 0.1582], ["C", 1.0, 0.5, 0.1713], ["C", 0.1667, 0.8333, 0.1713], ["C", 0.0, 0.0, 0.1713], ["C", 0.1667, 0.3333, 0.1713], ["C", 0.3333, 0.6667, 0.1713], ["C", 0.3333, 0.1667, 0.1713], ["C", 0.5, 0.5, 0.1713], ["C", 0.6667, 0.8333, 0.1713], ["C", 0.5, 1.0, 0.1713], ["C", 0.6667, 0.3333, 0.1713], ["C", 0.8333, 0.6667, 0.1713], ["C", 0.8333, 0.1667, 0.1713], ["Si", 1.0, 0.5, 0.211], ["Si", 0.1667, 0.8333, 0.211], ["Si", 0.0, 0.0, 0.211], ["Si", 0.1667, 0.3333, 0.211], ["Si", 0.3333, 0.6667, 0.211], ["Si", 0.3333, 0.1667, 0.211], ["Si", 0.5, 0.5, 0.211], ["Si", 0.6667, 0.8333, 0.211], ["Si", 0.5, 1.0, 0.211], ["Si", 0.6667, 0.3333, 0.211], ["Si", 0.8333, 0.6667, 0.211], ["Si", 0.8333, 0.1667, 0.211], ["C", 0.1667, 0.6667, 0.2242], ["C", 0.3333, 0.0, 0.2242], ["C", 0.1667, 0.1667, 0.2242], ["C", 0.3333, 0.5, 0.2242], ["C", 0.5, 0.8333, 0.2242], ["C", 0.5, 0.3333, 0.2242], ["C", 0.6667, 0.6667, 0.2242], ["C", 0.8333, 0.0, 0.2242], ["C", 0.6667, 0.1667, 0.2242], ["C", 0.8333, 0.5, 0.2242], ["C", 0.0, 0.8333, 0.2242], ["C", 0.0, 0.3333, 0.2242], ["H", 0.1667, 0.6667, 0.2466], ["H", 0.3333, 0.0, 0.2466], ["H", 0.1667, 0.1667, 0.2466], ["H", 0.3333, 0.5, 0.2466], ["H", 0.5, 0.8333, 0.2466], ["H", 0.5, 0.3333, 0.2466], ["H", 0.6667, 0.6667, 0.2466], ["H", 0.8333, 0.0, 0.2466], ["H", 0.6667, 0.1667, 0.2466], ["H", 0.8333, 0.5, 0.2466], ["H", 0.0, 0.8333, 0.2466], ["H", 0.0, 0.3333, 0.2466], ["O", 0.9145, 0.0066, 0.7975], ["O", 0.0433, 0.5265, 0.6084], ["B", 0.0967, 0.5287, 0.7899], ["O", 0.8393, 0.2245, 0.7513], ["O", 0.8648, 0.4628, 0.757], ["Nb", 0.5272, 0.4425, 0.706], ["B", 0.0471, 0.3254, 0.6714], ["O", 0.0015, 0.5102, 0.9694], ["O", 0.0104, 0.9769, 0.6074], ["O", 0.5279, 0.5494, 0.7969], ["B", 0.6154, 0.639, 0.8176], ["O", 0.452, 0.5502, 0.7087], ["O", 0.5481, 0.1864, 0.9216], ["O", 0.4382, 0.9027, 0.9196], ["B", 0.9928, 0.2432, 0.6207], ["Nb", 0.029, 0.801, 0.9377], ["B", 0.7365, 0.9111, 0.7447], ["B", 0.4818, 0.0502, 0.6344], ["O", 0.8227, 0.1628, 0.9678], ["O", 0.1691, 0.3322, 0.6818], ["O", 0.1259, 0.3092, 0.6076], ["O", 0.2919, 0.6495, 0.9645], ["O", 0.1064, 0.9299, 0.6481], ["O", 0.3592, 0.1976, 0.9646], ["O", 0.5294, 0.5009, 0.61], ["O", 0.9026, 0.2575, 0.82], ["B", 0.1376, 0.5174, 0.8393], ["O", 0.6008, 0.1589, 0.736], ["Nb", 0.127, 0.5109, 0.9412], ["O", 0.9834, 0.2354, 0.6487], ["O", 0.7428, 0.3051, 0.8468], ["O", 0.4108, 0.0075, 0.8538], ["Nb", 0.6199, 0.8126, 0.6483], ["O", 0.4185, 0.1183, 0.6471], ["B", 0.2965, 0.7016, 0.6676], ["O", 0.7438, 0.9897, 0.6689], ["O", 0.6902, 0.9959, 0.7318], ["O", 0.4791, 0.0165, 0.6071], ["O", 0.652, 0.8437, 0.609], ["O", 0.2002, 0.9658, 0.9201], ["O", 0.8129, 0.8599, 0.7307], ["B", 0.0468, 0.9528, 0.6716], ["O", 0.1509, 0.3639, 0.9632], ["Nb", 0.8932, 0.7414, 0.7201], ["B", 0.5682, 0.9568, 0.9045], ["B", 0.8463, 0.3629, 0.6692], ["O", 0.1228, 0.2075, 0.8369], ["O", 0.7343, 0.2194, 0.671], ["O", 0.7293, 0.7763, 0.8143], ["O", 0.0476, 0.6561, 0.924], ["O", 0.2379, 0.5414, 0.8592], ["Nb", 0.6876, 0.5044, 0.6352], ["O", 0.7136, 0.8463, 0.9639], ["O", 0.227, 0.3053, 0.7837], ["Nb", 0.3862, 0.0292, 0.9361], ["Nb", 0.4094, 0.1278, 0.7354], ["O", 0.235, 0.577, 0.9075], ["O", 0.0637, 0.634, 0.7847], ["O", 0.977, 0.9789, 0.966], ["O", 0.1806, 0.5335, 0.8119], ["B", 0.3408, 0.1766, 0.6354], ["O", 0.5847, 0.0996, 0.8042], ["O", 0.4268, 0.7099, 0.6607], ["O", 0.9256, 0.3551, 0.9241], ["O", 0.8293, 0.6557, 0.609], ["B", 0.9487, 0.6043, 0.767], ["Nb", 0.0424, 0.2063, 0.8061], ["B", 0.4133, 0.3346, 0.9508], ["B", 0.4146, 0.8975, 0.8673], ["O", 0.5513, 0.925, 0.8767], ["O", 0.7388, 0.5667, 0.7116], ["O", 0.5614, 0.4276, 0.6661], ["O", 0.2956, 0.9366, 0.7228], ["O", 0.4762, 0.2875, 0.8151], ["O", 0.4778, 0.462, 0.9652], ["O", 0.5534, 0.0001, 0.6512], ["B", 0.9092, 0.3638, 0.7598], ["O", 0.4974, 0.5491, 0.893], ["O", 0.6941, 0.3294, 0.9663], ["O", 0.871, 0.8392, 0.9267], ["O", 0.07, 0.728, 0.7141], ["O", 0.5174, 0.3812, 0.7485], ["O", 0.3372, 0.1348, 0.7693], ["B", 0.7814, 0.8826, 0.7943], ["O", 0.6676, 0.3513, 0.6093], ["O", 0.9961, 0.4723, 0.8468], ["O", 0.0385, 0.4039, 0.7739], ["O", 0.4953, 0.3649, 0.8743], ["B", 0.6866, 0.0796, 0.6647], ["O", 0.3254, 0.1748, 0.6071], ["B", 0.0833, 0.9148, 0.6203], ["O", 0.1877, 0.8666, 0.9674], ["B", 0.1757, 0.61, 0.6218], ["O", 0.9419, 0.8367, 0.6849], ["O", 0.9788, 0.396, 0.6812], ["O", 0.8609, 0.1794, 0.6071], ["B", 0.4578, 0.4066, 0.8995], ["O", 0.0964, 0.0856, 0.6832], ["O", 0.9173, 0.7072, 0.7599], ["B", 0.7075, 0.1258, 0.7401], ["Nb", 0.4192, 0.3508, 0.7831], ["O", 0.3967, 0.3257, 0.9227], ["O", 0.6929, 0.6964, 0.6527], ["O", 0.8842, 0.6862, 0.9674], ["B", 0.188, 0.219, 0.672], ["O", 0.1499, 0.8502, 0.6063], ["O", 0.5006, 0.0287, 0.968], ["O", 0.2923, 0.7713, 0.8737], ["O", 0.2825, 0.2409, 0.6512], ["B", 0.2137, 0.8045, 0.7091], ["B", 0.2588, 0.6329, 0.881], ["B", 0.534, 0.5098, 0.8672], ["O", 0.1798, 0.6367, 0.6497], ["B", 0.8456, 0.8876, 0.9513], ["O", 0.3057, 0.6655, 0.6076], ["B", 0.8796, 0.3433, 0.838], ["Nb", 0.7477, 0.2258, 0.9383], ["O", 0.6965, 0.0524, 0.9165], ["Nb", 0.5507, 0.1759, 0.8324], ["O", 0.5939, 0.5902, 0.8449], ["O", 0.6974, 0.8713, 0.7719], ["O", 0.3825, 0.2302, 0.7067], ["O", 0.2893, 0.7628, 0.692], ["O", 0.8223, 0.4633, 0.6567]]}, "structure_after_r2scan": {"lattice_angstrom": [[9.228, 5.328, 0.0], [-9.228, 5.328, 0.0], [0.0, 0.0, 47.739]], "sites_fractional": [["Si", 0.0066, 0.504, 0.5738], ["Si", 0.163, 0.8358, 0.5725], ["Si", 0.9998, 0.9938, 0.5734], ["Si", 0.1599, 0.328, 0.5736], ["Si", 0.3291, 0.6663, 0.5735], ["Si", 0.3328, 0.1687, 0.5737], ["Si", 0.5043, 0.499, 0.5761], ["Si", 0.664, 0.8325, 0.5747], ["Si", 0.4958, 0.0013, 0.5737], ["Si", 0.6668, 0.3337, 0.5743], ["Si", 0.8325, 0.6637, 0.5744], ["Si", 0.8362, 0.1684, 0.5729], ["C", 0.1671, 0.6707, 0.5599], ["C", 0.3314, 0.0015, 0.5604], ["C", 0.1645, 0.1644, 0.5608], ["C", 0.3329, 0.4976, 0.563], ["C", 0.4979, 0.8337, 0.5617], ["C", 0.5003, 0.3332, 0.5609], ["C", 0.6662, 0.6672, 0.5616], ["C", 0.833, 0.9982, 0.5616], ["C", 0.6664, 0.1659, 0.5617], ["C", 0.8355, 0.4987, 0.5614], ["C", 0.9957, 0.8291, 0.5595], ["C", 0.9999, 0.3356, 0.5597], ["Si", 0.1664, 0.6675, 0.5209], ["Si", 0.3329, 0.0003, 0.5211], ["Si", 0.1662, 0.1661, 0.5213], ["Si", 0.3336, 0.4991, 0.5221], ["Si", 0.4995, 0.8333, 0.5216], ["Si", 0.5, 0.3335, 0.5215], ["Si", 0.6666, 0.6667, 0.5218], ["Si", 0.8333, 0.999, 0.5216], ["Si", 0.6666, 0.1668, 0.5216], ["Si", 0.834, 0.4997, 0.5216], ["Si", 0.9987, 0.8321, 0.5208], ["Si", 0.9999, 0.3341, 0.5209], ["C", 0.1667, 0.5, 0.5082], ["C", 0.3333, 0.8333, 0.5082], ["C", 0.1667, 1.0, 0.5082], ["C", 0.3333, 0.3333, 0.5082], ["C", 0.5, 0.6667, 0.5082], ["C", 0.5, 0.1667, 0.5082], ["C", 0.6667, 0.5, 0.5082], ["C", 0.8333, 0.8333, 0.5082], ["C", 0.6667, 1.0, 0.5082], ["C", 0.8333, 0.3333, 0.5082], ["C", 0.0, 0.6667, 0.5082], ["C", 0.0, 0.1667, 0.5082], ["Si", 0.1667, 0.5, 0.4686], ["Si", 0.3333, 0.8333, 0.4686], ["Si", 0.1667, 1.0, 0.4686], ["Si", 0.3333, 0.3333, 0.4686], ["Si", 0.5, 0.6667, 0.4686], ["Si", 0.5, 0.1667, 0.4686], ["Si", 0.6667, 0.5, 0.4686], ["Si", 0.8333, 0.8333, 0.4686], ["Si", 0.6667, 1.0, 0.4686], ["Si", 0.8333, 0.3333, 0.4686], ["Si", 0.0, 0.6667, 0.4686], ["Si", 0.0, 0.1667, 0.4686], ["C", 0.1667, 0.6667, 0.4553], ["C", 0.3333, 0.0, 0.4553], ["C", 0.1667, 0.1667, 0.4553], ["C", 0.3333, 0.5, 0.4553], ["C", 0.5, 0.8333, 0.4553], ["C", 0.5, 0.3333, 0.4553], ["C", 0.6667, 0.6667, 0.4553], ["C", 0.8333, 0.0, 0.4553], ["C", 0.6667, 0.1667, 0.4553], ["C", 0.8333, 0.5, 0.4553], ["C", 0.0, 0.8333, 0.4553], ["C", 0.0, 0.3333, 0.4553], ["Si", 0.1667, 0.6667, 0.4158], ["Si", 0.3333, 0.0, 0.4158], ["Si", 0.1667, 0.1667, 0.4158], ["Si", 0.3333, 0.5, 0.4158], ["Si", 0.5, 0.8333, 0.4158], ["Si", 0.5, 0.3333, 0.4158], ["Si", 0.6667, 0.6667, 0.4158], ["Si", 0.8333, 0.0, 0.4158], ["Si", 0.6667, 0.1667, 0.4158], ["Si", 0.8333, 0.5, 0.4158], ["Si", 0.0, 0.8333, 0.4158], ["Si", 0.0, 0.3333, 0.4158], ["C", 1.0, 0.5, 0.4027], ["C", 0.1667, 0.8333, 0.4027], ["C", 0.0, 0.0, 0.4027], ["C", 0.1667, 0.3333, 0.4027], ["C", 0.3333, 0.6667, 0.4027], ["C", 0.3333, 0.1667, 0.4027], ["C", 0.5, 0.5, 0.4027], ["C", 0.6667, 0.8333, 0.4027], ["C", 0.5, 1.0, 0.4027], ["C", 0.6667, 0.3333, 0.4027], ["C", 0.8333, 0.6667, 0.4027], ["C", 0.8333, 0.1667, 0.4027], ["Si", 1.0, 0.5, 0.3631], ["Si", 0.1667, 0.8333, 0.3631], ["Si", 0.0, 0.0, 0.3631], ["Si", 0.1667, 0.3333, 0.3631], ["Si", 0.3333, 0.6667, 0.3631], ["Si", 0.3333, 0.1667, 0.3631], ["Si", 0.5, 0.5, 0.3631], ["Si", 0.6667, 0.8333, 0.3631], ["Si", 0.5, 1.0, 0.3631], ["Si", 0.6667, 0.3333, 0.3631], ["Si", 0.8333, 0.6667, 0.3631], ["Si", 0.8333, 0.1667, 0.3631], ["C", 0.1667, 0.6667, 0.3499], ["C", 0.3333, 0.0, 0.3499], ["C", 0.1667, 0.1667, 0.3499], ["C", 0.3333, 0.5, 0.3499], ["C", 0.5, 0.8333, 0.3499], ["C", 0.5, 0.3333, 0.3499], ["C", 0.6667, 0.6667, 0.3499], ["C", 0.8333, 0.0, 0.3499], ["C", 0.6667, 0.1667, 0.3499], ["C", 0.8333, 0.5, 0.3499], ["C", 0.0, 0.8333, 0.3499], ["C", 0.0, 0.3333, 0.3499], ["H", 0.1667, 0.6667, 0.3274], ["H", 0.3333, 0.0, 0.3274], ["H", 0.1667, 0.1667, 0.3274], ["H", 0.3333, 0.5, 0.3274], ["H", 0.5, 0.8333, 0.3274], ["H", 0.5, 0.3333, 0.3274], ["H", 0.6667, 0.6667, 0.3274], ["H", 0.8333, 0.0, 0.3274], ["H", 0.6667, 0.1667, 0.3274], ["H", 0.8333, 0.5, 0.3274], ["H", 0.0, 0.8333, 0.3274], ["H", 0.0, 0.3333, 0.3274], ["Si", 0.998, 0.5017, 0.0029], ["Si", 0.1695, 0.8386, 0.0013], ["Si", 0.9971, 0.998, 0.0004], ["Si", 0.1612, 0.3373, 0.9982], ["Si", 0.3266, 0.6646, 0.9979], ["Si", 0.3375, 0.1722, 0.0003], ["Si", 0.498, 0.4952, 0.9996], ["Si", 0.6744, 0.835, 0.998], ["Si", 0.5012, 0.0036, 0.0006], ["Si", 0.6719, 0.3329, 0.0003], ["Si", 0.8421, 0.6677, 0.0002], ["Si", 0.831, 0.1652, 0.0018], ["C", 0.1677, 0.6704, 0.0138], ["C", 0.3354, 0.0048, 0.0136], ["C", 0.1663, 0.1696, 0.0108], ["C", 0.3324, 0.5006, 0.0118], ["C", 0.5011, 0.8319, 0.01], ["C", 0.5036, 0.3341, 0.0134], ["C", 0.6679, 0.6648, 0.0111], ["C", 0.8335, 0.9998, 0.0138], ["C", 0.6665, 0.1661, 0.0145], ["C", 0.8321, 0.5001, 0.0145], ["C", 0.0027, 0.8367, 0.0143], ["C", 0.9984, 0.333, 0.0139], ["Si", 0.1672, 0.6676, 0.0529], ["Si", 0.3337, 0.0013, 0.053], ["Si", 0.1664, 0.1674, 0.052], ["Si", 0.3327, 0.5001, 0.052], ["Si", 0.5003, 0.8325, 0.0516], ["Si", 0.501, 0.3333, 0.0528], ["Si", 0.6667, 0.6661, 0.0519], ["Si", 0.8329, 0.9995, 0.0529], ["Si", 0.6665, 0.1667, 0.0532], ["Si", 0.8325, 0.4998, 0.0533], ["Si", 0.0004, 0.8337, 0.0531], ["Si", 0.9999, 0.3329, 0.053], ["C", 0.1667, 0.5, 0.0658], ["C", 0.3333, 0.8333, 0.0658], ["C", 0.1667, 1.0, 0.0658], ["C", 0.3333, 0.3333, 0.0658], ["C", 0.5, 0.6667, 0.0658], ["C", 0.5, 0.1667, 0.0658], ["C", 0.6667, 0.5, 0.0658], ["C", 0.8333, 0.8333, 0.0658], ["C", 0.6667, 1.0, 0.0658], ["C", 0.8333, 0.3333, 0.0658], ["C", 0.0, 0.6667, 0.0658], ["C", 0.0, 0.1667, 0.0658], ["Si", 0.1667, 0.5, 0.1055], ["Si", 0.3333, 0.8333, 0.1055], ["Si", 0.1667, 1.0, 0.1055], ["Si", 0.3333, 0.3333, 0.1055], ["Si", 0.5, 0.6667, 0.1055], ["Si", 0.5, 0.1667, 0.1055], ["Si", 0.6667, 0.5, 0.1055], ["Si", 0.8333, 0.8333, 0.1055], ["Si", 0.6667, 1.0, 0.1055], ["Si", 0.8333, 0.3333, 0.1055], ["Si", 0.0, 0.6667, 0.1055], ["Si", 0.0, 0.1667, 0.1055], ["C", 0.1667, 0.6667, 0.1187], ["C", 0.3333, 0.0, 0.1187], ["C", 0.1667, 0.1667, 0.1187], ["C", 0.3333, 0.5, 0.1187], ["C", 0.5, 0.8333, 0.1187], ["C", 0.5, 0.3333, 0.1187], ["C", 0.6667, 0.6667, 0.1187], ["C", 0.8333, 0.0, 0.1187], ["C", 0.6667, 0.1667, 0.1187], ["C", 0.8333, 0.5, 0.1187], ["C", 0.0, 0.8333, 0.1187], ["C", 0.0, 0.3333, 0.1187], ["Si", 0.1667, 0.6667, 0.1582], ["Si", 0.3333, 0.0, 0.1582], ["Si", 0.1667, 0.1667, 0.1582], ["Si", 0.3333, 0.5, 0.1582], ["Si", 0.5, 0.8333, 0.1582], ["Si", 0.5, 0.3333, 0.1582], ["Si", 0.6667, 0.6667, 0.1582], ["Si", 0.8333, 0.0, 0.1582], ["Si", 0.6667, 0.1667, 0.1582], ["Si", 0.8333, 0.5, 0.1582], ["Si", 0.0, 0.8333, 0.1582], ["Si", 0.0, 0.3333, 0.1582], ["C", 1.0, 0.5, 0.1713], ["C", 0.1667, 0.8333, 0.1713], ["C", 0.0, 0.0, 0.1713], ["C", 0.1667, 0.3333, 0.1713], ["C", 0.3333, 0.6667, 0.1713], ["C", 0.3333, 0.1667, 0.1713], ["C", 0.5, 0.5, 0.1713], ["C", 0.6667, 0.8333, 0.1713], ["C", 0.5, 1.0, 0.1713], ["C", 0.6667, 0.3333, 0.1713], ["C", 0.8333, 0.6667, 0.1713], ["C", 0.8333, 0.1667, 0.1713], ["Si", 1.0, 0.5, 0.211], ["Si", 0.1667, 0.8333, 0.211], ["Si", 0.0, 0.0, 0.211], ["Si", 0.1667, 0.3333, 0.211], ["Si", 0.3333, 0.6667, 0.211], ["Si", 0.3333, 0.1667, 0.211], ["Si", 0.5, 0.5, 0.211], ["Si", 0.6667, 0.8333, 0.211], ["Si", 0.5, 1.0, 0.211], ["Si", 0.6667, 0.3333, 0.211], ["Si", 0.8333, 0.6667, 0.211], ["Si", 0.8333, 0.1667, 0.211], ["C", 0.1667, 0.6667, 0.2242], ["C", 0.3333, 0.0, 0.2242], ["C", 0.1667, 0.1667, 0.2242], ["C", 0.3333, 0.5, 0.2242], ["C", 0.5, 0.8333, 0.2242], ["C", 0.5, 0.3333, 0.2242], ["C", 0.6667, 0.6667, 0.2242], ["C", 0.8333, 0.0, 0.2242], ["C", 0.6667, 0.1667, 0.2242], ["C", 0.8333, 0.5, 0.2242], ["C", 0.0, 0.8333, 0.2242], ["C", 0.0, 0.3333, 0.2242], ["H", 0.1667, 0.6667, 0.2466], ["H", 0.3333, 0.0, 0.2466], ["H", 0.1667, 0.1667, 0.2466], ["H", 0.3333, 0.5, 0.2466], ["H", 0.5, 0.8333, 0.2466], ["H", 0.5, 0.3333, 0.2466], ["H", 0.6667, 0.6667, 0.2466], ["H", 0.8333, 0.0, 0.2466], ["H", 0.6667, 0.1667, 0.2466], ["H", 0.8333, 0.5, 0.2466], ["H", 0.0, 0.8333, 0.2466], ["H", 0.0, 0.3333, 0.2466], ["O", 0.961, 0.9312, 0.7988], ["O", 0.0438, 0.5203, 0.608], ["B", 0.0713, 0.4079, 0.7909], ["O", 0.8311, 0.1267, 0.7447], ["O", 0.8586, 0.3614, 0.7542], ["Nb", 0.5286, 0.3882, 0.7042], ["B", 0.0322, 0.2949, 0.6722], ["O", 0.9959, 0.5025, 0.9693], ["O", 0.0074, 0.9718, 0.6077], ["O", 0.5479, 0.4824, 0.7966], ["B", 0.6278, 0.5826, 0.8165], ["O", 0.4533, 0.4913, 0.7126], ["O", 0.5394, 0.1825, 0.9217], ["O", 0.4251, 0.8994, 0.9162], ["B", 0.991, 0.2346, 0.6203], ["Nb", 0.0272, 0.7957, 0.9376], ["B", 0.7292, 0.8298, 0.7497], ["B", 0.4667, 0.0273, 0.6348], ["O", 0.817, 0.1558, 0.9678], ["O", 0.1424, 0.2886, 0.6852], ["O", 0.1243, 0.3051, 0.6075], ["O", 0.2879, 0.6429, 0.9639], ["O", 0.059, 0.8794, 0.6487], ["O", 0.3552, 0.1957, 0.9647], ["O", 0.5331, 0.5001, 0.6098], ["O", 0.9042, 0.1477, 0.8219], ["B", 0.1255, 0.4124, 0.8414], ["O", 0.5929, 0.0685, 0.7295], ["Nb", 0.1215, 0.4988, 0.9419], ["O", 0.9822, 0.2142, 0.6481], ["O", 0.7346, 0.1964, 0.8444], ["O", 0.4202, 0.913, 0.8422], ["Nb", 0.6219, 0.7954, 0.6481], ["O", 0.3919, 0.0854, 0.6467], ["B", 0.2983, 0.6615, 0.6678], ["O", 0.7333, 0.9757, 0.6687], ["O", 0.6591, 0.887, 0.7346], ["O", 0.4843, 0.0113, 0.6074], ["O", 0.6521, 0.8341, 0.6093], ["O", 0.1939, 0.9658, 0.9202], ["O", 0.7936, 0.7617, 0.7371], ["B", 0.0347, 0.9088, 0.6751], ["O", 0.1464, 0.3555, 0.9637], ["Nb", 0.8918, 0.6653, 0.7236], ["B", 0.5603, 0.9423, 0.9042], ["B", 0.8376, 0.3441, 0.6672], ["O", 0.1553, 0.1463, 0.8379], ["O", 0.7195, 0.2028, 0.6669], ["O", 0.7636, 0.6994, 0.8124], ["O", 0.0563, 0.6557, 0.9241], ["O", 0.2383, 0.472, 0.859], ["Nb", 0.6882, 0.4953, 0.6339], ["O", 0.7121, 0.8422, 0.9639], ["O", 0.2471, 0.2391, 0.7831], ["Nb", 0.3789, 0.0239, 0.9356], ["Nb", 0.416, 0.0692, 0.7328], ["O", 0.2138, 0.5233, 0.9067], ["O", 0.0367, 0.513, 0.7876], ["O", 0.9753, 0.9756, 0.966], ["O", 0.1521, 0.4027, 0.8129], ["B", 0.3266, 0.1578, 0.6357], ["O", 0.6114, 0.0426, 0.7927], ["O", 0.4293, 0.6755, 0.6597], ["O", 0.9135, 0.3474, 0.9248], ["O", 0.831, 0.6508, 0.6086], ["B", 0.9338, 0.4956, 0.7676], ["Nb", 0.069, 0.1349, 0.8073], ["B", 0.41, 0.3328, 0.9512], ["B", 0.427, 0.8328, 0.8638], ["O", 0.5579, 0.8889, 0.8781], ["O", 0.7409, 0.4985, 0.71], ["O", 0.5546, 0.4057, 0.6639], ["O", 0.2792, 0.8829, 0.721], ["O", 0.497, 0.2186, 0.8137], ["O", 0.4767, 0.4604, 0.9654], ["O", 0.5318, 0.9736, 0.6528], ["B", 0.8986, 0.2589, 0.7565], ["O", 0.4817, 0.5429, 0.8915], ["O", 0.6885, 0.3254, 0.9664], ["O", 0.8689, 0.8342, 0.9268], ["O", 0.0689, 0.6532, 0.7176], ["O", 0.5298, 0.3139, 0.7471], ["O", 0.3581, 0.0706, 0.7686], ["B", 0.8201, 0.8209, 0.7962], ["O", 0.6667, 0.3445, 0.6085], ["O", 0.9858, 0.3575, 0.8502], ["O", 0.0196, 0.2903, 0.773], ["O", 0.4911, 0.3596, 0.8753], ["B", 0.6704, 0.0598, 0.6637], ["O", 0.3283, 0.1777, 0.6076], ["B", 0.0659, 0.896, 0.6207], ["O", 0.1852, 0.8626, 0.9671], ["B", 0.176, 0.5969, 0.6216], ["O", 0.9624, 0.796, 0.6928], ["O", 0.9634, 0.3673, 0.6807], ["O", 0.8594, 0.1777, 0.6069], ["B", 0.4496, 0.4035, 0.8996], ["O", 0.0821, 0.0451, 0.6851], ["O", 0.9046, 0.601, 0.7617], ["B", 0.6914, 0.0273, 0.7369], ["Nb", 0.4391, 0.2857, 0.7821], ["O", 0.3909, 0.3263, 0.9231], ["O", 0.7056, 0.6896, 0.6539], ["O", 0.8838, 0.6813, 0.9673], ["B", 0.1645, 0.1796, 0.6738], ["O", 0.1473, 0.847, 0.6068], ["O", 0.4989, 0.0221, 0.9668], ["O", 0.3092, 0.7078, 0.8716], ["O", 0.2593, 0.2094, 0.6525], ["B", 0.2075, 0.7425, 0.7103], ["B", 0.2585, 0.5696, 0.8801], ["B", 0.5211, 0.4979, 0.8666], ["O", 0.1809, 0.6065, 0.6501], ["B", 0.8443, 0.8839, 0.9514], ["O", 0.3064, 0.664, 0.6075], ["B", 0.8745, 0.2314, 0.839], ["Nb", 0.7376, 0.2169, 0.9389], ["O", 0.6845, 0.0452, 0.9164], ["Nb", 0.5609, 0.0869, 0.8235], ["O", 0.5741, 0.5721, 0.8432], ["O", 0.7303, 0.8389, 0.778], ["O", 0.3894, 0.1776, 0.7048], ["O", 0.2897, 0.7065, 0.6938], ["O", 0.8214, 0.4507, 0.6553]]}, "definitions": "The barrier for holes is the channel's valence edge less the insulator's, and that for electrons is the insulator's conduction edge less the channel's. By our own rule, the glass's valence edge passes over one filled level for every 20 anions, which in oxides usually puts it 0.2 to 0.7 eV under the highest, and with nitrogen can put it further. Its conduction edge passes over up to as many empty levels that are spread over fewer than ten atoms.", "run_times": ["r²SCAN and HSE06 on the channel's crystal (8 atoms): 8 s on 16 vCPUs (Intel Xeon).", "melt, quench and vibrations of the glass with PET-MAD, 6 runs (112 atoms): 1,916 to 3,108 s each on 4 vCPUs (AMD EPYC).", "r²SCAN relaxation of the glass in the DFT code, 6 runs (112 atoms): 292 to 1,281 s each on 16 vCPUs (AMD EPYC, Intel Xeon).", "levels of the glass in the DFT code, once with HSE06 and twice with dielectric-dependent PBE0, 6 runs (112 atoms): 316 to 474 s each on 16 vCPUs (AMD EPYC, Intel Xeon).", "melt and quench of the insulator on the channel with PET-MAD, 10 runs (292 atoms): 987 to 1,894 s each on 16 vCPUs (AMD EPYC, Intel Xeon).", "r²SCAN relaxation of the stack in the DFT code, 10 runs (388 atoms): 258 to 511 s each on 16 vCPUs (AMD EPYC, Intel Xeon)."]}